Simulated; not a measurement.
{"formula": "La3SnGe", "space_group": "Fmmm", "property": "electric field gradients and quadrupole couplings", "method": {"name": "r²SCAN", "program": "dft", "known_error": "In our tests on 74 crystals, none a known magnet or with a U, 83 quadrupole couplings lay typically 10% from the measured ones, but small ones can be far off, and in four salts with nearly degenerate d orbitals Fe's Mössbauer splittings were mostly 1.6 to 3 times too large."}, "notes": ["The gradients are for atoms at rest. Vzz is the tensor's principal value of largest size. A coupling is the size of eQVzz/h, for the isotope's tabulated quadrupole moment Q (Stone, IAEA, INDC(NDS)-0833, 2021). A site's number counts its element's sites in the structure's order.", "Spin–orbit coupling is left out, which can move the gradients at and beside Sn. In our tests it moved some heavy elements' by next to nothing, and Bi's in Bi₂Se₃ by over half.", "The gradients are those of the magnetic state, whose order, uneven filling of the orbitals or slight distortion can give a site a gradient or an asymmetry that the structure's symmetry forbids. Where it makes a site's atoms differ, the largest is given. An NQR line leaves out the hyperfine field of that order, which would split it."], "caution": "Some of these results are doubtful; see the notes after them.", "structure": {"cell": {"a": 7.55, "b": 9.754, "c": 16.432}, "sites": [["La", "8i", 0, 0, 0.1944], ["La", "16m", 0, 0.1935, 0.398], ["Sn", "8g", 0.1947, 0, 0], ["Ge", "8f", 0.25, 0.25, 0.25]], "relaxed_in": "r²SCAN", "starting_structure": "a calculated one from the Alexandria database"}, "values": {"sites": {"La1": {"Vzz_1e21_V_per_m2": -11.3, "asymmetry": 0.5, "Vzz_axis": "along a", "isotope": "139La", "quadrupole_coupling_size_MHz": 56.5, "highest_NQR_line_MHz": 11.8}, "La2": {"Vzz_1e21_V_per_m2": -15.2, "asymmetry": 0.06, "Vzz_axis": "along a", "isotope": "139La", "quadrupole_coupling_size_MHz": 75.7, "highest_NQR_line_MHz": 16.2}, "Sn": {"Vzz_1e21_V_per_m2": 10.6, "asymmetry": 0.62}, "Ge": {"Vzz_1e21_V_per_m2": 5.74, "asymmetry": 0.52, "isotope": "73Ge", "quadrupole_coupling_size_MHz": 27.2, "highest_NQR_line_MHz": 4.44}}}, "ground_state": {"method": "r²SCAN", "program": "dft", "energy_above_hull_meV_per_atom": 105, "magnetic_order": "antiferromagnetic"}, "notes_on_the_results": {"notes": ["At Sn and Ge, a coarser mesh of k-points may change the gradient by up to a quarter, or by 0.04 × 10²¹ V/m² where it is small.", "The remaining notes are on the crystal's structure and ground state.", "Only some starts reach its moments, and DFT often gives such a metal moments that the real one lacks, so this one's may not be real."]}, "run_times": {"this_property": ["r²SCAN single point with electric field gradients, 2 runs (10 atoms, spin-polarised): 2.6 min (720 k-points) and 5.7 min (1,440 k-points) on 16 vCPUs (Intel Xeon)."]}}